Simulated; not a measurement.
{"formula": "Tl2ReI4Cl2", "space_group": "C2/m", "property": "refractive index and optical absorption", "method": {"name": "r²SCAN+rVV10 by independent particles, moved to HSE06's gap, without excitons, local fields, phonons or spin–orbit coupling", "program": "dft", "known_error": "We have no test on magnets, and in our tests on 54 other crystals with direct gaps over 1.2 eV, it missed the refractive index measured below the gap by 3% on average."}, "notes": ["Spin–orbit coupling, which is left out, may change the gap and this spectrum.", "The onsets share the error of HSE06's gap. In our one test on a magnet of a 4d or 5d metal HSE06's gap was about 2 eV wider than the measured one, and in 44 magnetic insulators of 3d metals it missed by 0.7 eV on average.", "The remaining notes are on the crystal's structure and ground state.", "Without a U, the gap in r²SCAN+rVV10 of a compound with moments on an open d shell can be several times too narrow.", "With spin–orbit coupling a gap in r²SCAN+rVV10 is usually too narrow, so it needn't be nearer the real one than the gap without.", "The magnetic orders were compared without spin–orbit coupling, which is strong on Re, and can change which is lowest.", "r²SCAN+rVV10 can choose the wrong magnetic order, or give one to a crystal that really has none."], "caution": "Some of these results are doubtful; see the notes after them.", "structure": {"cell": {"a": 12.47, "b": 7.812, "c": 6.295, "beta": 101.03}, "sites": [["Tl", "4i", 0.3497, 0, 0.1736], ["Re", "2a", 0, 0, 0], ["I", "8j", 0.1102, 0.2464, 0.2623], ["Cl", "4i", 0.1394, 0, 0.7977]], "relaxed_in": "r²SCAN+rVV10", "starting_structure": "a calculated one from the Alexandria database"}, "values": {"refractive_index_at_long_wavelengths": 2.43, "electronic_permittivity": 5.9, "refractive_index_at_589_nm": 2.75, "refractive_index_at_589_nm_by_polarisation": {"at 34° from c": 2.58, "at 45° from a": 2.77, "along b": 2.9}, "birefringence_at_long_wavelengths": 0.143, "birefringence_at_589_nm": 0.317, "abbe_number": null, "onset_of_direct_absorption_at_1_per_μm_eV": 2.21, "onset_above_band_gap_eV": 0.32, "onset_of_direct_absorption_at_10_per_μm_eV": 2.61, "direct_absorption_at_589_nm_per_μm": 0.21, "efficiency_of_an_ideal_solar_cell_0.5_μm_thick_by_direct_absorption_percent": 15.9}, "ground_state": {"method": "r²SCAN+rVV10", "program": "dft", "energy_above_hull_meV_per_atom": 28, "magnetic_order": "antiferromagnetic"}, "notes_on_the_results": {"notes": ["Every transition is moved up by 0.73 eV, which makes the least direct gap 2.07 eV, as in HSE06. The band gap in HSE06 is 1.90 eV, and without phonons nothing is absorbed between the two.", "The transition across r²SCAN+rVV10's least direct gap is weak: its Kane energy 2|p|²/m is 0.05 eV, as a mean over polarisations. The first transition at that point whose mean Kane energy is 1 eV or more lies 2.06 eV higher.", "Some polarisation reaches 1 per μm at 2.14 eV, and at 2.33 eV all of them do, a spread of 0.19 eV. The first polarisation lies along b and the last at 33° from a, 90° apart.", "Up to 9 eV, the mean ε₂, smoothed by 0.1 eV, has peaks of 4.0 at 2.8 eV and 7.7 at 5.7 eV.", "Light of 589 nm lies above the direct gap, so the index there is the real part of a complex one, which we haven't tested and which can change fast with the wavelength. The mean index rises by 0.3550 from 656 to 486 nm, for an Abbe number of 4.9, which doesn't count, since the crystal absorbs at or near those wavelengths.", "Sunlight (AM1.5G) offers 17.1 mA/cm² above the band gap of 1.90 eV, of which a film 500 nm thick on a mirror, with no reflection at its front, absorbs 10.9 by direct transitions. With only the radiative loss of a perfect absorber with that gap, a film's efficiency would be 15.9%.", "In a magnet one shift for all transitions is crude, and those within an ion's own shell, which colour many such crystals, are missing. Local fields would lower the index and the absorption most for light polarised perpendicular to its layers. In our tests on four layered semiconductors, that index less the one within the layers was 0.2 to 0.6 too high, so a large birefringence may be half the real one, and a small one many times too small or of the wrong sign. With Tl, spin–orbit coupling could lower the edge by anything from almost nothing to about 1.2 eV, and no value from this spectrum is corrected for that. If p, d or f levels of Tl, Re and I form a band edge, spin–orbit coupling mixes them, which can brighten a weak or forbidden transition, though not one that parity forbids, and can shrink the spread between polarisations."]}, "run_times": {"this_property": ["HSE06 single point with band energies (18 atoms, 16 k-points, bands at 5 k-points, spin-polarised): 52 s on 32 vCPUs (Intel Xeon).", "r²SCAN+rVV10 single point with independent-particle optics (18 atoms, 72 k-points, 36-point k-mesh for the optics, 237 bands, k·p interpolation between the k-points, spin-polarised): 2.7 min on 16 vCPUs (Intel Xeon).", "r²SCAN+rVV10 single point with independent-particle optics (18 atoms, 72 k-points, 1 k-point for the optics, 40 empty bands, spin-polarised): 37 s on 16 vCPUs (AMD EPYC).", "Together these used 81 vCPU-minutes."]}}